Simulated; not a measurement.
{"formula": "Hf4AgZn", "space_group": "P4/mmm", "property": "optical response and colour of a metal", "method": {"name": "r²SCAN", "program": "dft", "known_error": "In our tests on 21 metals, its reflectance near 633 nm missed the measured one by 4 percentage points in the median, but by 19 to 28 in copper, TiN and AuAl₂, and in an earlier test by 38 in VN."}, "notes": ["The spectrum is that of independent particles, without local fields or spin–orbit coupling. The free electrons' damping isn't calculated, but taken as 0.1 eV. The transitions between bands are smeared by 0.1 eV, and their lifetimes, which would smooth peaks and dips, are left out.", "A reflectance is a flat surface's at normal incidence, and the colour is that of its mirror reflection in daylight. They and ε are means over polarisations. The film is free-standing and has that mean ε, and the sunlight is AM1.5G. The sphere is far smaller than the wavelength, and a value for a range is a mean over photon energy. The dip is the lowest clear local minimum from 390 to 750 nm, and its place is only rough.", "The lowest plasmon is taken as the first energy at which ε₁ rises through zero with an ε₂ under 2, or under 5 if that zero is sharp. The strongest peak of energy loss can lie far higher. Over 8 eV ε₁ often grazes zero, so the plasmon can be many eV wide, and another zero could have counted. Its energy hasn't been tested against measurement."], "structure": {"cell": {"a": 3.22, "c": 11.565}, "sites": [["Hf", "2g", 0, 0, 0.3465], ["Hf", "2h", 0.5, 0.5, 0.1695], ["Ag", "1a", 0, 0, 0], ["Zn", "1d", 0.5, 0.5, 0.5]], "relaxed_in": "r²SCAN", "starting_structure": "a calculated one, made by putting other elements into a structure from the Materials Project or the Crystallography Open Database and relaxing it with the learned potential PET-OMat"}, "values": {"unscreened_plasma_energy_of_free_electrons_eV": 3.2, "least_unscreened_plasma_energy_over_polarisations_eV": 2.51, "polarisation_of_plasmon_and_onset": "across c", "lowest_plasmon_eV": 13.53, "interband_onset_eV": null, "reflectance_percent": {"450 nm": 55, "550 nm": 50, "633 nm": 53, "650 nm": 54}, "permittivity_at_633_nm": {"ε1": 4.0, "ε2": 22}, "dip_in_reflectance": {"wavelength_nm": 510, "reflectance_percent": 49}, "interband_ε2": {"0.5 eV": 49, "0.75 eV": 31, "1 eV": 30, "1.25 eV": 24, "1.5 eV": 22, "2 eV": 21, "3 eV": 20, "5 eV": 7.4}, "colour_CIELAB": {"L*": 77, "a*": 4, "b*": -3, "C*": 5}, "sunlight_absorbed_by_an_opaque_piece_percent": 45, "daylight_through_a_10_nm_film_percent": 22, "width_of_hyperbolic_range_eV": 0.0, "absorption_of_a_small_sphere_in_water_um2_per_um3": {"400 to 700 nm": 12, "700 to 1350 nm": 4.9}, "mean_interband_ε2_from_800_to_2500_nm": 30}, "ground_state": {"method": "r²SCAN", "program": "dft", "energy_above_hull_meV_per_atom": 0, "magnetic_order": "none"}, "notes_on_the_results": {"notes": ["The free electrons' plasma energy is 3.20 eV (3.5 across c and 2.5 along c). The plasmon is given for light polarised across c, where the crystal conducts best. That polarisation's ε₁ first rises through zero at 0.78 eV, but with an ε₂ of 28 that is too damped to count as a plasmon. The lowest zero that is sharp, or has little loss, is the plasmon at 13.53 eV.", "Up to 8 eV, the mean ε₂ of the transitions between bands has a local peak of 23 at 2.8 eV. For light polarised across c, the ε₂ of the transitions between bands is already over 1 at 0.3 eV, the lowest energy that is looked at, so no onset is given. A clear window, in which it stays under 1 just above the plasmon, is looked for only where the plasmon lies under 5 eV.", "At 633 nm, by axis, ε is 7.7 + 22i across c and −3.5 + 20i along c. Depending on the polarisation, it reflects 51% across c and 57% along c, a contrast of 6 points.", "The absorption of a small sphere of it in water has no strong, clear peak between 0.5 and 5 eV, but rises to 58 μm² per μm³ by 5 eV. The sphere's plasmon needs ε₁ near −3.5 and a small ε₂.", "From 4.56 eV to 5.24 eV, ε₁ is negative for one polarisation and positive for another, and that is the widest of several such stretches. But to count as hyperbolic it has to be larger in size than ε₂ in both, and no such range is 0.05 eV wide. Within that stretch it comes nearest at 4.84 eV, where ε is −0.76 + 7.5i across c and 1.5 + 7.1i along c."]}, "run_times": {"this_property": ["r²SCAN single point with independent-particle optics (6 atoms, 484 k-points, 242-point k-mesh for the optics, 124 bands, k·p interpolation between the k-points): 74 s on 4 vCPUs (AMD EPYC)."]}}